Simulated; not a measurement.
{"formula": "MnNi14Zn", "space_group": "Amm2", "property": "plasma frequency and Fermi velocity", "method": {"name": "r²SCAN", "program": "The DFT code and BoltzTraP2 26.3.1", "known_error": "In our tests on 28 metals, its plasma frequencies missed the measured ones by 13% in the median and were mostly too high, most of all in the magnets Fe and FeSn, at 1.7 and 2.6 times the measured."}, "notes": ["BoltzTraP2 interpolated the bands from 3726 irreducible k-points. The sums over the Fermi surface are at 300 K, without spin–orbit coupling. The plasma frequency is Drude's, unscreened. All electrons are taken to have one mean free path λ, which isn't calculated. Correlations that make electrons heavier are left out.", "These are the figures of the magnetic order that is given, and can change much with that order.", "The remaining notes are on the crystal's structure and ground state.", "r²SCAN can give a metal moments that are too large, or that the real one lacks, and can choose the wrong order."], "structure": {"cell": {"a": 8.121, "b": 4.981, "c": 8.571}, "sites": [["Mn", "2a", 0, 0, 0], ["Ni", "2b", 0.5, 0, 0.1664], ["Ni", "2b", 0.5, 0, 0.6657], ["Ni", "4c", 0.2503, 0, 0.3324], ["Ni", "4c", 0.2519, 0, 0.8327], ["Ni", "4d", 0, 0.2502, 0.7491], ["Ni", "4e", 0.5, 0.2505, 0.9143], ["Ni", "8f", 0.2541, 0.2494, 0.0835], ["Zn", "2a", 0, 0, 0.5014]], "relaxed_in": "r²SCAN", "starting_structure": "a calculated one from the Alexandria database"}, "values": {"plasma_frequency_eV": 5.35, "rms_fermi_velocity_1e5_m_per_s": 3.46, "resistivity_times_mean_free_path_1e-16_ohm_m2": 8.32, "lowest_plasma_frequency_eV": 4.94, "highest_plasma_frequency_eV": 5.67, "resistivity_times_mean_free_path_along_best_axis_1e-16_ohm_m2": 6.71, "resistivity_times_mean_free_path_along_worst_axis_1e-16_ohm_m2": 10.7, "spin_polarisation_of_current_percent": 62}, "ground_state": {"method": "r²SCAN", "program": "dft", "energy_above_hull_meV_per_atom": 46, "magnetic_order": "ferromagnetic"}, "notes_on_the_results": {"notes": ["The plasma frequency is 5.67 eV along b, 5.42 along c and 4.94 along a, with a root mean square of 5.35.", "The resistivity times λ is 6.71 × 10⁻¹⁶ Ω m² along b, 8.47 along c and 10.7 along a, with a harmonic mean of 8.32.", "The mean plasma frequency is 4.82 eV for the majority spin and 2.34 eV for the minority spin, which add in squares. In these sums the two spins have 0.16 and 0.83 states per eV and atom, with root-mean-square velocities of 7.73 and 1.65 × 10⁵ m/s. With one relaxation time, the current's spin polarisation is 62%, in favour of the majority spin."]}, "run_times": {"this_property": ["r²SCAN single point with band energies, 34 runs (16 atoms, 1,200 k-points, spin-polarised): from 96 s to 8.4 min (both of those: bands at 249 k-points) on 16 vCPUs, summing to 2.1 h.", "BoltzTraP2, band interpolation and Boltzmann transport, 4 runs (16 atoms): from 28 s (27 bands, 93 irreducible k-points) to 48 s (28 bands, 1,379 irreducible k-points) on 4 vCPUs, summing to 2.5 min.", "BoltzTraP2, band interpolation and Boltzmann transport (16 atoms, 28 bands, 3,726 irreducible k-points): 72 s on 32 vCPUs (AMD EPYC).", "Together these used 34 vCPU-hours."]}}